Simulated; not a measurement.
{"formula": "Cs2Ga3", "space_group": "I4/mmm", "property": "orbital make-up of the electronic states", "method": {"name": "r²SCAN, with Löwdin's projections of the states", "program": "our DFT code", "known_error": "In our tests on 61 crystals, our DFT code and VASP agreed within 0.05 eV on a centre and 1 point on a share nine times in ten, but another choice of orbitals often changes a share by 10 to 60% of itself, and typically moves a centre by 0.1 eV, or by 0.3 for an early metal's d and 0.7 for a metal's p."}, "notes": ["Our DFT code projects the states on free atoms' orbitals, made orthogonal by Löwdin's method, and our own script averages over energy, so counts and shares are approximate.", "A shell's centre is the mean energy of the middle 80% of its filled states, over all its element's atoms, and its marks are the means around their 10% and 90% points. Its count includes its share of the bonds, so a formally empty shell has one too.", "Energies are from the valence-band top, and states are counted down to −17 eV. A shell may have gaps between its marks, so its centre is a mean and needn't be a level. Weight in a distant band can pull a mark far out, and the centre too.", "The shares of the highest filled and the lowest empty state are means over any states that are degenerate with them. Those within 0.3 eV can differ, since a flatter band nearby can outweigh that state.", "The rest of the states lies in shells that aren't named, such as most elements' outer s, or in no orbital, as between the atoms. Most metals' empty p shells aren't projected on, so their neighbours' counts and shares take in part of that weight.", "The empty d shell of Cs isn't projected on, so the other atoms' shares take in part of that weight.", "These states are calculated without spin–orbit coupling, which would split Cs 5p."], "caution": "The crystal's structure or ground state is in some doubt; see the notes after the results.", "values": {"filled_shells": {"Cs 5p": {"electrons_per_atom": 5.9, "centre_eV": -10.78, "lower_mark_eV": -11.4, "upper_mark_eV": -10.2}, "Ga 4s": {"electrons_per_atom": 1.2, "centre_eV": -5.95, "lower_mark_eV": -9.9, "upper_mark_eV": -2.9}, "Ga 4p": {"electrons_per_atom": 2.3, "centre_eV": -2.7, "lower_mark_eV": -8.2, "upper_mark_eV": -0.8}}, "shares_within_0.3_eV_of_the_valence_band_top_percent": {"Ga 4p": 80, "Ga 4s": 5, "the rest": 15}, "shares_within_0.3_eV_of_the_conduction_band_bottom_percent": {"Ga 4p": 46, "Ga 4s": 33, "the rest": 22}, "shares_of_the_highest_filled_state_percent": {"Ga 4p": 85, "Ga 4s": 5, "the rest": 10}, "shares_of_the_lowest_empty_state_percent": {"Ga 4p": 77, "the rest": 23}}, "structure": {"cell": {"a": 6.216, "c": 16.609}, "sites": [["Cs", "4d", 0, 0.5, 0.25], ["Cs", "4e", 0, 0, 0.389], ["Ga", "4e", 0, 0, 0.1226], ["Ga", "8i", 0.2926, 0, 0]], "relaxed_in": "r²SCAN", "starting_structure": "a calculated one, made by putting other elements into a structure from the Materials Project or the Crystallography Open Database and relaxing it with the learned potential PET-OMat"}, "ground_state": {"method": "r²SCAN", "program": "our DFT code", "energy_above_hull_meV_per_atom": 1, "magnetic_order": "none"}, "notes_on_the_results": {"notes": ["The highest energy at which Cs 5p holds most of the states is −10.10 eV, and the next band begins 0.10 eV above that.", "The remaining notes are on the crystal's structure and ground state.", "In r²SCAN, a gap as narrow as this crystal's is often half the real one, or less."]}, "run_times": {"this_property": ["Our DFT code, r²SCAN single point with density of states (10 atoms, 6×6×6 k-mesh, 10×10×10 k-mesh for the density of states): 30 s on 16 vCPUs (Intel Xeon)."]}}